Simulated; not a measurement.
{"formula": "Sc4CoRu2Ga", "space_group": "R-3m", "property": "orbital make-up of the electronic states", "method": {"name": "r²SCAN, with Löwdin's projections of the states", "program": "our DFT code", "known_error": "In our tests on 61 crystals, our DFT code and VASP agreed within 0.05 eV on a centre and 1 point on a share nine times in ten, but another choice of orbitals often changes a share by 10 to 60% of itself, and typically moves a centre by 0.1 eV, or by 0.3 for an early metal's d and 0.7 for a metal's p."}, "notes": ["Our DFT code projects the states on free atoms' orbitals, made orthogonal by Löwdin's method, and our own script averages over energy, so counts and shares are approximate.", "A shell's centre is the mean energy of the middle 80% of its filled states, over all its element's atoms, and its marks are the means around their 10% and 90% points. Its count includes its share of the bonds, so a formally empty shell has one too.", "Energies are from the Fermi level, and states are counted down to −12 eV, or −17 for Sc 3d, Ga 4s and Ga 4p. A shell may have gaps between its marks, so its centre is a mean and needn't be a level. Weight in a distant band can pull a mark far out, and the centre too.", "Densities of states are of both spins, and are converged to about 5%, except beside narrow peaks and in dips. Those at the Fermi level are averaged over about 0.1 eV, so beside a steep edge they take in its tail.", "The rest of the states lies in shells that aren't named, such as most elements' outer s, or in no orbital, as between the atoms. Most metals' empty p shells aren't projected on, so their neighbours' counts and shares take in part of that weight.", "The d shell of Sc is wide enough to take in part of the neighbours' states, so its weight in the filled states and at the Fermi level can be too high.", "The remaining notes are on the crystal's structure and ground state.", "r²SCAN puts the magnetic metals Cr, Fe and Co too low in energy beside many of their compounds, so one that has been made can seem unstable, most of all where that element is among its competing phases.", "A non-collinear magnetic order, of which none was calculated, may be lower.", "r²SCAN can give a metal moments that are too large, or that the real one lacks, and can choose the wrong order."], "caution": "The crystal's structure or ground state is in some doubt; see the notes after the results.", "structure": {"cell": {"a": 4.553, "c": 22.313}, "sites": [["Sc", "6c", 0, 0, 0.1205], ["Sc", "6c", 0, 0, 0.3715], ["Co", "3a", 0, 0, 0], ["Ru", "6c", 0, 0, 0.2486], ["Ga", "3b", 0, 0, 0.5]], "relaxed_in": "r²SCAN", "starting_structure": "a calculated one from the Alexandria database"}, "values": {"filled_shells": {"Sc 3d": {"electrons_per_atom": 1.9, "centre_eV": -1.92, "lower_mark_eV": -3.7, "upper_mark_eV": -0.4}, "Co 3d": {"electrons_per_atom": 7.9, "centre_eV": -1.81, "lower_mark_eV": -3.1, "upper_mark_eV": -0.9}, "Ru 4d": {"electrons_per_atom": 7.5, "centre_eV": -2.02, "lower_mark_eV": -3.2, "upper_mark_eV": -1.1}, "Ga 4s": {"electrons_per_atom": 1.2, "centre_eV": -6.79, "lower_mark_eV": -7.7, "upper_mark_eV": -3.1}, "Ga 4p": {"electrons_per_atom": 2.6, "centre_eV": -2.35, "lower_mark_eV": -4.0, "upper_mark_eV": -0.4}}, "states_at_the_fermi_level_per_eV_per_atom": 0.53, "mean_states_per_eV_per_atom_in_ranges_from_the_fermi_level": {"−1.5 to 0 eV": 0.87, "−0.3 to 0 eV": 0.54, "0 to 0.3 eV": 0.43, "0 to 1.5 eV": 0.5}, "shares_at_the_fermi_level_percent": {"Sc 3d": 41, "Ru 4d": 17, "Ga 4p": 12, "Co 3d": 8, "Ga 4s": 1, "the rest": 20}, "states_at_the_fermi_level_per_eV_per_atom_of_its_element": {"Sc 3d": 0.43, "Co 3d": 0.34, "Ru 4d": 0.36, "Ga 4s": 0.06, "Ga 4p": 0.52}}, "ground_state": {"method": "r²SCAN", "program": "our DFT code", "energy_above_hull_meV_per_atom": 30, "magnetic_order": "antiferromagnetic"}, "notes_on_the_results": {"notes": ["Within 1.5 eV of the Fermi level the density of states, per eV and atom and averaged over about 0.1 eV, is highest (1.73) at −1.05 eV. Within 1.5 eV of the Fermi level it is lowest (0.34) at +0.25 eV.", "The remaining notes are on the crystal's structure and ground state.", "In its magnetic order, a distortion strains the crystal by up to 0.5%, which is averaged out in the structure that is given."]}, "run_times": {"this_property": ["Our DFT code, r²SCAN single point with density of states, 2 runs (16 atoms, 320 k-points, 2,025-point k-mesh for the density of states, spin-polarised): 2.8 to 4.7 min each on 16 vCPUs (AMD EPYC)."]}}